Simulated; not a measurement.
{"formula": "YO(OH)", "space_group": "P2_1/m", "property": "spin–orbit splittings at the band edges", "method": {"name": "r²SCAN with spin–orbit coupling", "program": "dft", "known_error": "In our tests on 11 semiconductors with no atom heavier than tellurium, r²SCAN's split-off energies were typically 5% under the measured ones (in Carrier and Wei, arXiv:cond-mat/0403409), while its gaps are usually too narrow, and its spin splittings have had only one test against measurement (Sakano et al., arXiv:1205.3005)."}, "notes": ["The bands, and so the gap, were made self-consistent with spin–orbit coupling, with no atom moved.", "The crystal has an inversion, which with time reversal keeps every level twofold, so no band's spins are split.", "Coordinates of k are in the reciprocal axes of the conventional cell.", "The remaining notes are on the crystal's structure and ground state.", "The gap in r²SCAN is typically 20 to 30% too narrow, by our tests."], "caution": "The crystal's structure or ground state is in some doubt; see the notes after the results.", "values": {"r²SCAN_gap_without_the_coupling_eV": 4.78, "r²SCAN_gap_with_the_coupling_eV": 4.78, "valence_top_at": "zone-boundary point k = (0, 0, 0.5)", "conduction_bottom_at": "Γ", "valence_spin_splitting_meV": 0, "valence_spin_splitting_coefficient_α_eV_Å": 0, "conduction_spin_splitting_meV": 0, "conduction_spin_splitting_coefficient_α_eV_Å": 0}, "structure": {"cell": {"a": 4.302, "b": 3.639, "c": 5.965, "beta": 108.96}, "sites": [["Y", "2e", 0.1681, 0.25, 0.3111], ["O", "2e", 0.734, 0.25, 0.4493], ["O", "2e", 0.7497, 0.25, 0.9381], ["H", "2e", 0.5198, 0.25, 0.9219]], "relaxed_in": "r²SCAN", "starting_structure": "a calculated one from the Materials Project"}, "ground_state": {"method": "r²SCAN", "program": "dft", "energy_above_hull_meV_per_atom": 0, "magnetic_order": "none"}, "notes_on_the_results": {"notes": ["Without the coupling, neither edge is a threefold level that lies clear of the other bands, so no split-off energy is given.", "The remaining notes are on the crystal's structure and ground state.", "Learned potentials relaxed some other structures of this formula and put them higher, and DFT didn't calculate them, so one may still be lower."]}, "run_times": {"this_property": ["r²SCAN+SOC single point with band energies (8 atoms, 96 k-points, with a search for the band edges over many further k-points): 7 s on 16 vCPUs (AMD EPYC)."]}}